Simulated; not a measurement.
{"formula": "Sr2Au2Al", "space_group": "C2/m", "property": "optical response and colour of a metal", "method": {"name": "r²SCAN", "program": "dft", "known_error": "In our tests on 21 metals, its reflectance near 633 nm missed the measured one by 4 percentage points in the median, but by 19 to 28 in copper, TiN and AuAl₂, and in an earlier test by 38 in VN."}, "notes": ["The spectrum is that of independent particles, without local fields or spin–orbit coupling. The free electrons' damping isn't calculated, but taken as 0.1 eV. The transitions between bands are smeared by 0.1 eV, and their lifetimes, which would smooth peaks and dips, are left out.", "A reflectance is a flat surface's at normal incidence, and the colour is that of its mirror reflection in daylight. They and ε are means over polarisations. The film is free-standing and has that mean ε, and the sunlight is AM1.5G. The sphere is far smaller than the wavelength, and a value for a range is a mean over photon energy. The dip is the lowest clear local minimum from 390 to 750 nm, and its place is only rough.", "r²SCAN puts the filled d bands of Au too high, so any transitions from them begin too low, in a true metal by some tenths of an eV.", "The lowest plasmon is taken as the first energy at which ε₁ rises through zero with an ε₂ under 2, or under 5 if that zero is sharp. The strongest peak of energy loss can lie far higher. Over 8 eV ε₁ often grazes zero, so the plasmon can be many eV wide, and another zero could have counted. Its energy hasn't been tested against measurement."], "values": {"unscreened_plasma_energy_of_free_electrons_eV": 2.99, "least_unscreened_plasma_energy_over_polarisations_eV": 2.21, "polarisation_of_plasmon_and_onset": "in the direction in which the crystal conducts best", "lowest_plasmon_eV": 8.52, "interband_onset_eV": null, "reflectance_percent": {"450 nm": 54, "550 nm": 56, "633 nm": 64, "650 nm": 64}, "permittivity_at_633_nm": {"ε1": -8.8, "ε2": 13}, "dip_in_reflectance": {"wavelength_nm": 480, "reflectance_percent": 53}, "interband_ε2": {"0.5 eV": 82, "0.75 eV": 46, "1 eV": 30, "1.25 eV": 21, "1.5 eV": 19, "2 eV": 12, "3 eV": 5.8, "5 eV": 4.5}, "plasmonic_quality_−ε1/ε2_at_633_nm": 0.66, "colour_CIELAB": {"L*": 81, "a*": 5, "b*": 4, "C*": 6}, "sunlight_absorbed_by_an_opaque_piece_percent": 37, "daylight_through_a_10_nm_film_percent": 39, "width_of_hyperbolic_range_eV": 0.0, "absorption_of_a_small_sphere_in_water_um2_per_um3": {"400 to 700 nm": 30, "700 to 1350 nm": 6.0}, "mean_interband_ε2_from_800_to_2500_nm": 36}, "structure": {"cell": {"a": 11.918, "b": 4.513, "c": 11.349, "beta": 118.97}, "sites": [["Sr", "4i", 0.0041, 0, 0.1667], ["Sr", "4i", 0.1855, 0, 0.61], ["Au", "4i", 0.3426, 0, 0.9327], ["Au", "4i", 0.4984, 0, 0.6294], ["Al", "4i", 0.2783, 0, 0.1279]], "relaxed_in": "r²SCAN", "starting_structure": "a calculated one from the Alexandria database"}, "ground_state": {"method": "r²SCAN", "program": "dft", "energy_above_hull_meV_per_atom": 36, "magnetic_order": "none"}, "notes_on_the_results": {"notes": ["The free electrons' plasma energy is 2.99 eV (3.6 along b, 3.0 at 46° from c and 2.2 at 17° from a). The plasmon is given for light polarised in the direction in which the crystal conducts best. That polarisation's ε₁ first rises through zero at 3.78 eV, but with an ε₂ of 3.4 that is too damped to count as a plasmon. With such a loss a zero counts only if its width is under a fifth of its energy, and this one's width is 3.31 eV. The lowest zero that is sharp, or has little loss, is the plasmon at 8.52 eV.", "Up to 8 eV, the mean ε₂ of the transitions between bands has a local peak of 4.6 at 5.3 eV. For light polarised in the direction in which the crystal conducts best, the ε₂ of the transitions between bands is already over 1 at 0.3 eV, the lowest energy that is looked at, so no onset is given. A clear window, in which it stays under 1 just above the plasmon, is looked for only where the plasmon lies under 5 eV.", "At 633 nm, depending on the polarisation, the reflectance runs from 62 to 67%, a contrast of 5 points.", "Between 0.5 and 5 eV, a small sphere of it in water absorbs with its most prominent peak at 3.36 eV, where its cross-section for each volume is 86 μm² per μm³ and ε is −3.5 + 3.0i for the polarisation that absorbs most. The sphere's plasmon needs ε₁ near −3.5 and a small ε₂.", "From 4.38 eV to 5.01 eV, ε₁ is negative for one polarisation and positive for another, and that is the widest of several such stretches. But to count as hyperbolic it has to be larger in size than ε₂ in both, and no such range is 0.05 eV wide. Within that stretch it comes nearest at 4.56 eV, where ε is −0.37 + 4.0i at 11° from c and 1.4 + 3.8i at 18° from a."]}, "run_times": {"this_property": ["r²SCAN single point with independent-particle optics (10 atoms, 240 k-points, 157 bands, k·p interpolation between the k-points): 52 s on 16 vCPUs (Intel Xeon)."]}}